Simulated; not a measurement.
{"material": "amorphous Si₈₄P₁₁B₅ oxide", "family": "silicate glasses and oxynitrides", "design": {"base": "Si", "second": "B", "second_percent": 5, "third": "P", "third_percent": 11, "fourth": null, "fourth_percent": 0, "nitrogen": 0}, "nominal_atomic_percent": {"B": 1.65, "O": 67.0, "P": 3.63, "Si": 27.72}, "method": "One cell of this glass, which learned potentials quenched from the melt and DFT then relaxed. One cell's values scatter about the glass's. Springs kept the hot anions from pairing. So fast a quench leaves more disorder than a real glass has, and the composition may really crystallise or unmix. VASP then calculated the cells in r²SCAN+rVV10 at one k-point, without spin. A cell counts as relaxed if no force is over 0.15 eV/Å. A learned potential proposes how the ions follow a strain or a field, and directions in which it slides are pinned. That can leave one cell's modulus a fifth too high. The moduli are Voigt's averages, an upper bound. Neighbours are counted within 1.32 times the cation's usual distance to its three nearest anions, and their means are over the cations. The mean bond length averages each kind of bond's median. The formation energy is from the elements' crystals and molecules, whose runs had their own cutoff and k-meshes, with no correction. The electrons' responses are plain r²SCAN's. The spectrum is of independent electrons on a finer mesh, with the empty bands raised by HSE06's shift. Tauc's line is fitted where α is 30,000 to 200,000 per cm, and no gap is given where it ends well below the cells' lowest transitions. The index is at 633 nm, from ε∞ in a finite field, with that spectrum's dispersion.", "check_against_measurements": {"summary": "Against measurements on dense films and bulk glasses of oxides and oxynitrides, this method's mean error, and its root-mean-square error in a change, were: density 1% low and 5% (45 cases); Young's modulus 18% low and 21% (29 cases); index 1% high and 3% (34 cases); dielectric constant κ 3% low and 37% (76 cases); Tauc gap 13% low and 23% (31 cases, and 1 with no value). Over amorphous materials of all sorts, they were 1% high and 2% for 50 bond lengths, and 1% high and 13% for 53 coordination numbers. No formation energy or thermal conductivity was compared.", "properties": {"density": {"bar": "met", "least_change_taken_as_resolved": "12%"}, "Young's modulus": {"bar": "missed, with an error in a change of 21% (23% among films), against a bar of 11% and 64% for predicting no change", "least_change_taken_as_resolved": "26%"}, "refractive index": {"bar": "missed, with an error in a change of 4.1% among films, against a bar of 3.5% and 19% for predicting no change", "least_change_taken_as_resolved": "7%"}, "dielectric constant κ": {"bar": "missed, with an error in a change of 37% (45% among films), against a bar of 15% and 90% for predicting no change", "least_change_taken_as_resolved": "57%"}, "Tauc gap": {"bar": "missed, with an error in a change of 23%, against a bar of 9% and 39% for predicting no change", "least_change_taken_as_resolved": "26%"}, "mean bond length": {"bar": "missed, with an error in a change of 2.7% among films, against a bar of 2% and 22% for predicting no change", "least_change_taken_as_resolved": "4%"}, "mean coordination number": {"bar": "missed, with an error in a change of 13% (15% among films), against a bar of 10% and 69% for predicting no change", "least_change_taken_as_resolved": "17%"}}}, "atoms_in_the_cell": {"B": 2, "O": 69, "P": 4, "Si": 28}, "density_g_per_cm3": 2.223, "youngs_modulus_gpa": 52.664, "mean_coordination": 3.971, "mean_bond_length_angstrom": 1.605, "formation_energy_ev_per_atom": -2.805, "static_dielectric_constant": 3.815, "refractive_index": 1.466, "tauc_gap_ev": 7.851, "bulk_modulus_gpa": 32.302, "shear_modulus_gpa": 21.438, "electronic_dielectric_constant": 2.126, "hse06_gap_between_levels_at_gamma_ev": 6.606, "failures": [], "structure_from_the_learned_potential": {"cubic_cell_side_angstrom": 11.57, "positions_angstrom": {"B": [[5.157, 11.299, 1.875], [8.97, 10.145, 0.176]], "O": [[8.137, 1.962, 6.646], [4.368, 6.057, 4.71], [7.788, 4.186, 7.89], [8.308, 11.504, 3.288], [9.429, 4.103, 5.835], [5.07, 10.891, 0.583], [2.764, 5.316, 10.446], [5.87, 10.857, 4.89], [9.461, 3.475, 11.287], [1.079, 7.563, 9.937], [6.004, 0.715, 2.212], [3.328, 8.14, 9.509], [0.25, 4.457, 10.564], [11.551, 0.077, 10.466], [4.495, 8.759, 4.414], [6.956, 3.89, 0.477], [2.794, 6.897, 3.283], [8.194, 6.717, 7.899], [4.773, 2.431, 5.097], [7.554, 8.695, 2.584], [7.123, 11.316, 7.622], [6.8, 4.064, 5.441], [9.716, 7.217, 2.518], [2.291, 0.576, 0.139], [6.986, 1.614, 9.403], [9.417, 10.251, 10.466], [2.04, 10.905, 9.136], [5.218, 5.867, 11.29], [0.724, 2.198, 1.4], [8.959, 4.556, 2.053], [1.843, 3.756, 8.563], [3.018, 7.358, 0.424], [5.257, 3.728, 2.993], [1.618, 1.165, 4.603], [9.101, 11.192, 5.884], [6.288, 10.359, 9.871], [7.719, 10.648, 0.473], [7.206, 2.212, 3.877], [2.289, 2.873, 11.023], [9.775, 9.534, 3.86], [5.152, 2.935, 7.638], [3.246, 2.34, 1.717], [7.624, 6.558, 1.12], [7.311, 5.4, 9.918], [1.686, 8.712, 7.536], [9.532, 0.431, 8.451], [3.525, 4.902, 1.339], [3.307, 10.775, 5.019], [11.101, 1.94, 6.198], [8.327, 1.937, 1.566], [6.165, 8.555, 0.286], [9.664, 9.487, 1.156], [5.284, 3.542, 10.12], [11.212, 10.061, 8.439], [9.675, 5.131, 9.232], [1.835, 5.849, 5.414], [2.788, 4.31, 3.649], [3.048, 3.925, 6.404], [11.431, 3.21, 4.244], [1.275, 11.078, 6.595], [3.204, 1.281, 6.735], [0.287, 4.475, 6.719], [10.043, 6.006, 0.168], [4.819, 0.818, 9.044], [5.383, 7.224, 2.438], [2.191, 6.154, 7.853], [1.822, 9.677, 11.395], [10.747, 0.458, 3.98], [4.375, 10.621, 2.8]], "P": [[4.63, 10.34, 4.341], [2.837, 5.702, 4.349], [8.244, 5.482, 8.654], [2.003, 2.015, 0.727]], "Si": [[4.364, 7.357, 3.649], [6.332, 0.122, 8.974], [6.667, 7.756, 1.592], [4.027, 2.653, 6.514], [2.371, 0.322, 5.756], [6.208, 4.666, 10.853], [2.069, 7.549, 8.591], [10.267, 4.763, 10.712], [10.938, 3.549, 5.802], [0.062, 1.621, 4.648], [10.394, 11.035, 9.444], [3.646, 5.892, 0.084], [5.519, 2.326, 9.089], [8.023, 3.554, 6.402], [9.137, 6.082, 1.513], [1.519, 11.114, 10.67], [8.436, 3.426, 0.975], [7.475, 1.158, 2.704], [2.308, 8.242, 10.824], [1.172, 10.194, 7.931], [1.746, 4.116, 10.105], [9.477, 11.076, 4.321], [9.196, 8.772, 2.56], [3.747, 3.753, 2.411], [6.001, 3.155, 4.349], [8.517, 0.463, 7.149], [6.304, 10.112, 11.447], [1.835, 4.714, 7.174]]}}, "structure_relaxed_by_dft": {"cubic_cell_side_angstrom": 11.5, "positions_angstrom": {"B": [[5.11, 11.226, 1.848], [8.914, 10.051, 0.188]], "O": [[8.063, 1.985, 6.609], [4.336, 5.999, 4.723], [7.712, 4.235, 7.833], [8.232, 11.397, 3.256], [9.376, 4.121, 5.806], [5.025, 10.811, 0.555], [2.766, 5.304, 10.378], [5.843, 10.824, 4.853], [9.411, 3.443, 11.152], [1.074, 7.518, 9.866], [5.941, 0.729, 2.186], [3.324, 8.137, 9.478], [0.263, 4.432, 10.41], [11.444, 0.104, 10.4], [4.484, 8.707, 4.418], [6.921, 3.819, 0.497], [2.756, 6.853, 3.304], [8.056, 6.775, 7.924], [4.793, 2.368, 5.051], [7.528, 8.595, 2.605], [7.046, 11.256, 7.548], [6.755, 4.072, 5.381], [9.704, 7.126, 2.534], [2.247, 0.58, 0.157], [6.935, 1.578, 9.385], [9.346, 10.157, 10.401], [2.005, 10.863, 9.075], [5.193, 5.828, 11.299], [0.695, 2.233, 1.383], [8.961, 4.457, 2.036], [1.931, 3.722, 8.473], [2.99, 7.337, 0.456], [5.212, 3.731, 2.968], [1.613, 1.179, 4.536], [9.054, 11.155, 5.836], [6.264, 10.248, 9.796], [7.662, 10.558, 0.491], [7.214, 2.239, 3.785], [2.287, 2.857, 10.952], [9.755, 9.468, 3.852], [5.148, 2.897, 7.597], [3.212, 2.311, 1.718], [7.595, 6.46, 1.148], [7.264, 5.362, 9.9], [1.692, 8.675, 7.472], [9.445, 0.443, 8.401], [3.427, 4.875, 1.351], [3.29, 10.716, 4.989], [11.024, 1.935, 6.14], [8.319, 1.85, 1.488], [6.132, 8.461, 0.302], [9.617, 9.388, 1.157], [5.225, 3.517, 10.085], [11.121, 9.99, 8.381], [9.602, 5.166, 9.146], [1.81, 5.803, 5.418], [2.741, 4.269, 3.657], [3.088, 3.92, 6.315], [11.378, 3.241, 4.208], [1.227, 11.033, 6.53], [3.171, 1.281, 6.694], [0.301, 4.442, 6.721], [10.005, 5.953, 0.164], [4.76, 0.792, 9.014], [5.342, 7.143, 2.446], [2.264, 6.131, 7.806], [1.767, 9.632, 11.341], [10.667, 0.488, 3.905], [4.349, 10.53, 2.779]], "P": [[4.611, 10.282, 4.319], [2.81, 5.652, 4.353], [8.157, 5.512, 8.624], [1.973, 2.018, 0.724]], "Si": [[4.337, 7.304, 3.663], [6.272, 0.094, 8.921], [6.638, 7.663, 1.609], [4.034, 2.625, 6.461], [2.342, 0.331, 5.702], [6.165, 4.625, 10.829], [2.09, 7.524, 8.536], [10.218, 4.743, 10.6], [10.881, 3.554, 5.772], [0.057, 1.64, 4.582], [10.299, 10.966, 9.384], [3.611, 5.871, 0.114], [5.473, 2.298, 9.063], [7.965, 3.577, 6.363], [9.119, 5.998, 1.524], [1.477, 11.064, 10.609], [8.421, 3.354, 0.937], [7.437, 1.131, 2.642], [2.281, 8.208, 10.778], [1.145, 10.145, 7.866], [1.774, 4.092, 10.008], [9.423, 11.01, 4.275], [9.171, 8.678, 2.572], [3.695, 3.726, 2.409], [5.989, 3.137, 4.291], [8.444, 0.48, 7.092], [6.26, 10.013, 11.376], [1.872, 4.714, 7.092]]}}, "run_times": ["melt and quench on the learned potential PET-MAD-S 1.6 (with VASP's single points, to correct its pressure), 6 runs (97 to 103 atoms): 5,389 to 8,066 s each on 4 vCPUs (AMD EPYC).", "r²SCAN+rVV10 relaxation in VASP, 6 runs (97 to 103 atoms): 253 to 998 s each on 16 vCPUs (AMD EPYC, Intel Xeon).", "r²SCAN response to a field in VASP, 4 runs (97 to 103 atoms): 1,377 to 2,858 s each on 16 vCPUs (AMD EPYC).", "r²SCAN response to a field in VASP (again, by damped steps, as the Born charges had missed their sum rule), 3 runs (100 to 103 atoms): 1,896 to 2,550 s each on 16 vCPUs (AMD EPYC).", "r²SCAN+rVV10 force constants in VASP, 4 runs (97 to 103 atoms): 467 to 669 s each on 16 vCPUs (AMD EPYC).", "r²SCAN+rVV10 elastic constants in VASP, 6 runs (97 to 103 atoms): 688 to 1,251 s each on 16 vCPUs (AMD EPYC, Intel Xeon).", "HSE06 levels in VASP, 4 runs (97 to 103 atoms): 134 to 189 s each on 16 vCPUs (AMD EPYC).", "r²SCAN optical spectrum in VASP, 4 runs (97 to 103 atoms): 515 to 1,171 s each on 16 vCPUs (AMD EPYC)."]}